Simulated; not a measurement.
{"formula": "Sr4SnS5", "space_group": "I4", "property": "quasiparticle band gap", "method": {"name": "G₀W₀ from r²SCAN, without phonons or spin–orbit coupling, but for the values that name the coupling", "program": "dft", "known_error": "In our tests on 16 semiconductors with heavy atoms, none an oxide, G₀W₀ from r²SCAN missed the measured band gap by 0.2 eV on average without spin–orbit coupling, and by 0.13 with it."}, "notes": ["For the gap with spin–orbit coupling, each band edge is moved as the coupling moves it in r²SCAN.", "Excitons absorb light below this gap: by some tens of meV in a covalent semiconductor, by up to several tenths of an eV in an oxide, and by 1 to 4 eV where molecular ions or separate groups, such as NO₂⁻ or VO₄³⁻, hold them.", "The DFT code gives the quasiparticle levels, and our own scripts extrapolate them in plane waves and k-points and interpolate them onto a denser mesh of k-points.", "Coordinates of k are in the reciprocal axes of the conventional cell."], "structure": {"cell": {"a": 9.461, "c": 6.015}, "sites": [["Sr", "8c", 0.1014, 0.2993, 0], ["Sn", "2a", 0, 0, 0.4887], ["S", "2a", 0, 0, 0.0578], ["S", "8c", 0.0999, 0.3, 0.4983]], "relaxed_in": "r²SCAN+rVV10", "starting_structure": "a calculated one from the Alexandria database"}, "values": {"band_gap_eV": 3.21, "gap_type": "indirect", "valence_top_at": "zone-boundary point k = (0.5, 0.5, 0.5)", "conduction_bottom_at": "zone-boundary point k = (1, 0, 0)", "least_direct_gap_eV": 3.46, "least_direct_gap_at": "zone-boundary point k = (0.5, 0, 0.5)", "numerical_error_eV": 0.07, "quasiparticle_weight_at_valence_top": 0.78, "quasiparticle_weight_at_conduction_bottom": 0.82, "gap_between_the_same_states_in_r²SCAN_eV": 2.18, "gap_between_the_same_states_with_bare_exchange_eV": 7.5, "band_gap_with_spin_orbit_eV": 3.21, "least_direct_gap_with_spin_orbit_eV": 3.41}, "ground_state": {"method": "r²SCAN+rVV10", "program": "dft", "energy_above_hull_meV_per_atom": 24, "band_gap_eV": 2.13, "band_gap_with_spin_orbit_eV": 2.13, "magnetic_order": "none"}, "notes_on_the_results": {"notes": ["G₀W₀ starts from r²SCAN without rVV10, whose gap on this structure is 2.18 eV.", "On 64 k-points, with the screening and the empty bands cut off at 100 eV, G₀W₀'s gap is an unconverged 3.00 eV. Extrapolating the mesh, from 24 and 64 points, changes that by 0.00 eV. Extrapolating the basis, by runs with harder PAW files and cutoffs of up to 260 eV on a coarser mesh, and by a remainder that is fitted to higher cutoffs in small cells, changes it by +0.22 eV. The numerical error is about ±0.07 eV, mostly from the basis.", "Spin–orbit coupling changes r²SCAN's gap by under 0.02 eV."]}, "run_times": {"this_property": ["G₀W₀@r²SCAN quasiparticle energies with their ground state, 5 runs (10 atoms): from 20 s (3 k-points, 653 bands, 100 eV screening cutoff) to 92 s (24 k-points, 653 bands, 100 eV screening cutoff) on 4 vCPUs (Intel Xeon), summing to 4.0 min.", "G₀W₀@r²SCAN quasiparticle energies with their ground state, 2 runs (10 atoms): 88 s (3 k-points, 2,609 bands, 260 eV screening cutoff) and 94 s (4×4×4 k-mesh, 653 bands, 100 eV screening cutoff) on 16 vCPUs (Intel Xeon).", "r²SCAN+rVV10 single point with band energies, 2 runs (10 atoms, 32 k-points): 16 s (bands at 1 k-point) and 22 s (bands at 13 k-points) on 4 vCPUs (Intel Xeon).", "r²SCAN single point, 2 runs (10 atoms): 9 s (32 k-points) and 15 s (160 k-points) on 4 vCPUs (AMD EPYC).", "r²SCAN single point with band energies, 2 runs (10 atoms, 32 k-points): 16 s (bands at 46 k-points) and 20 s (bands at 39 k-points) on 4 vCPUs (AMD EPYC).", "r²SCAN+SOC single point with band energies (10 atoms, 32 k-points, with a search for the band edges over many further k-points): 26 s on 16 vCPUs (Intel Xeon).", "r²SCAN single point with band energies (10 atoms, 32 k-points, bands at 1 k-point): 15 s on 4 vCPUs (Intel Xeon).", "Together these used 79 vCPU-minutes."]}}